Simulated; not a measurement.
{"formula": "In7Cl9", "space_group": "Pa-3", "property": "Bader charges", "method": {"name": "r²SCAN+rVV10, with Bader's analysis of the density", "program": "our DFT code", "known_error": "In our tests on over 100 crystals, our DFT code's and VASP's mean charges of an element differed by 0.01 e in the median, and by about 0.3 e at most, in perchlorates, where our DFT code's match a calculation with all the electrons."}, "notes": ["Sites are numbered by element in the order of the structure's list, and are given only where an element's atoms differ by 0.05 e or more.", "A Bader charge is not an oxidation state: in a salt it's usually smaller, and in an alloy it also counts how the atoms share the space.", "Our own script averages the atoms' charges, and gives any maximum of the density on a bond between two like atoms of a non-metal or metalloid to those atoms.", "The remaining notes are on the crystal's structure and ground state.", "The gap of a halide in r²SCAN+rVV10 is typically 25 to 35% too narrow, by our tests."], "structure": {"cell": {"a": 12.049}, "sites": [["In", "4a", 0, 0, 0], ["In", "24d", 0.0712, 0.1737, 0.6817], ["Cl", "4b", 0.5, 0.5, 0.5], ["Cl", "8c", 0.3332, 0.3332, 0.3332], ["Cl", "24d", 0.0457, 0.5515, 0.3016]], "relaxed_in": "r²SCAN+rVV10", "starting_structure": "a calculated one from the Materials Project"}, "values": {"mean_charges_e": {"In": 0.92, "Cl": -0.71}, "charges_of_unlike_sites_e": {"In1": 1.74, "In2": 0.78}, "mean_basin_volumes_Å3": {"In": 25.9, "Cl": 28.5}}, "ground_state": {"method": "r²SCAN+rVV10", "program": "our DFT code", "energy_above_hull_meV_per_atom": 0, "magnetic_order": "none"}, "run_times": {"this_property": ["Our DFT code, r²SCAN+rVV10 single point with Bader charges (64 atoms, 3×3×3 k-mesh): 59 s on 16 vCPUs (Intel Xeon)."]}}